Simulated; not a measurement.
{"formula": "Bi3FeO6", "space_group": "Cmc2_1", "property": "effective masses", "method": {"name": "r²SCAN+U without spin–orbit coupling or phonons, as the bare bands' conductivity masses, averaged over each edge's carriers at 300 K", "program": "The DFT code and BoltzTraP2 26.3.1", "known_error": "We have no test on magnets, whose masses depend strongly on the functional and the U."}, "notes": ["A carrier's mass is the harmonic mean over directions.", "The distance to the next band is the least at one k-point, among the states within 0.1 eV of the edge.", "Spin–orbit coupling on its heavy atoms can change the masses markedly.", "The moments are held in their order, which a real crystal may have lost at 300 K. Another order, even of nearly the same energy, can halve or double a heavy mass.", "These masses can depend strongly on the U, and with the same U two codes differed by a quarter in one of our tests. Real carriers in such a crystal may hop as small polarons, which are left out.", "Coordinates of k are in the reciprocal axes of the conventional cell.", "The remaining notes are on the crystal's structure and ground state.", "In our tests on oxides, the gap in r²SCAN with a U missed measured ones by 0.5 eV on average, and was about as often too wide as too narrow.", "With spin–orbit coupling a gap in r²SCAN+U is usually too narrow, so it needn't be nearer the real one than the gap without.", "r²SCAN+U can choose the wrong magnetic order, or give one to a crystal that really has none."], "structure": {"cell": {"a": 9.512, "b": 11.786, "c": 5.503}, "sites": [["Bi", "4a", 0, 0.1028, 0], ["Bi", "8b", 0.193, 0.3836, -0.0132], ["Fe", "4a", 0, 0.3063, 0.54], ["O", "4a", 0, 0.2744, 0.2079], ["O", "4a", 0, 0.4421, 0.7199], ["O", "8b", 0.1526, 0.034, 0.252], ["O", "8b", 0.1631, 0.2468, 0.7009]], "relaxed_in": "r²SCAN+U (U = 2.5 eV on Fe)", "starting_structure": "a calculated one from the Alexandria database"}, "values": {"electron_mass_mₑ": 1.8, "electron_masses_by_direction_mₑ": {"along b": 1.6, "along c": 1.8, "along a": 1.9}, "electron_density_of_states_mass_mₑ": 1.6, "effective_density_of_conduction_states_at_300_K_per_cm3": 5.3e+19, "conduction_bottom_at": "zone-boundary point k = (0, 0, 0.5)", "distance_to_the_next_conduction_band_of_its_spin_eV": 0.34, "hole_mass_mₑ": 1.9, "hole_masses_by_direction_mₑ": {"along b": 1.8, "along a": 2.0, "along c": 2.0}, "hole_density_of_states_mass_mₑ": 1.8, "effective_density_of_valence_states_at_300_K_per_cm3": 6e+19, "valence_top_at": "zone-boundary point k = (0, 1, 0.5)", "distance_to_the_next_valence_band_of_its_spin_eV": 0.17}, "ground_state": {"method": "r²SCAN+U", "program": "dft", "energy_above_hull_meV_per_atom": 70, "magnetic_order": "antiferromagnetic"}, "run_times": {"this_property": ["r²SCAN+U single point with band energies, 5 runs (20 atoms, 120 k-points, spin-polarised): from 52 s (bands at 59 k-points) to 4.6 min (bands at 296 k-points) on 16 vCPUs, summing to 14 min.", "BoltzTraP2, band interpolation and Boltzmann transport (20 atoms, 14 bands, 394 irreducible k-points): 11 s on 4 vCPUs (AMD EPYC).", "Together these used 3.8 vCPU-hours."]}}